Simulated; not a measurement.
{"fragment": "(CH3)2NNH2", "formula": "C2H8N2", "covered_by": "Br*, 6 in the cell, or 5.3 a nm²", "face": "Mo(110)", "about": "Part of a network of reactions for the thermal atomic layer deposition of Mo on itself. The slab was cut from the crystal at rev-vdW-DF2's lattice (a = 3.149 Å), and is 6.7 Å thick, with its lowest 50% of atoms held. In rev-vdW-DF2's tests of this slab with Cl, CO and an adatom, a finer k-mesh than the energies' moved an energy of adsorption by up to 0.03 eV (1.5%), a wider cell (where the site was the same) by 0.02 eV (0.8%), and more held layers by 0.02 eV (0.9%), where the percentages are of those energies' mean size. ", "method": "Plane-wave PAW DFT in our DFT code. rev-vdW-DF2 made the structures and vibrations, from starts that learned potentials proposed, and r²SCAN+rVV10, optB88-vdW and RPBE are single points on those structures. optB88-vdW is close kin to rev-vdW-DF2, so their agreement shows little. RPBE has no dispersion, so it binds large fragments too weakly, to the slab and to each other. A star marks what is adsorbed. Energies are electronic, with no zero-point energy unless they say so. PET-MAD ran with D3 dispersion. The slab is Mo64, with its lowest 32 atoms held, in a cell of 1.12 nm² by 25 Å, with a dipole correction. Its k-mesh is 2×2 shifted for structures and 3×3 for energies, which are extrapolated from a Gaussian smearing of 0.2 eV. Each energy had a search for lower electronic states. rev-vdW-DF2's also tested for a magnet, and the other methods have spin only where it found one. In a bond or a structure the slab's atoms are marked (s) and the layer's (l), and z is from the slab's highest atom under the layer alone. Atoms count as bonded within 1.22 times the sum of their covalent radii plus 0.1 Å, and hollows of different stacking aren't told apart. Wavenumbers are with the slab held still, so by the reduced mass the stretch of a bond to one of its atoms is too low, by up to about half where that atom is much the lighter. The layer is held still too, so the stretch of a heavy atom's bond to one of its light atoms can be several times too low. The layer's copies are spectators, and whatever the equation names is added to them. Every structure has that same count, which stay whole on the slab but are arranged anew, and its energy is taken against the layer alone, as its own search arranged it, which needn't be the lowest way. What is added can squeeze the spectators into the rest of a small cell, which can cost more than on a wide face at this coverage. Only a metal atom that is added, bare or in a complex, may bond to spectators, and not if one of its ligands is their like. Any other bond to one counts as another species, and so as another step. Whether such a layer would form, or last at a process's temperature, isn't tested here.", "the_layer_alone_in_rev-vdW-DF2": {"copies_by_their_bonds": {"Br to 3 Mo": 6}}, "known_errors": ["Against 9 binding energies of H, O and small molecules on Ru, Rh and Ir, derived from measurements, the mean absolute error was 0.33 eV (29% of the mean size) in rev-vdW-DF2, 0.49 (43%) in r²SCAN+rVV10, 0.33 (29%) in optB88-vdW and 0.29 (25%) in RPBE. In rev-vdW-DF2, all of them were too strong. RPBE's error is mostly that of NH₃ and two alkanes, which it binds too weakly or not at all. In rev-vdW-DF2, 7 differences between them of over 0.2 eV (0.61 on average) were 25% off, and 100% had the right sign. So rev-vdW-DF2 missed our pass mark (0.2 eV and 25%, with differences under 50% off and 85% right in sign). Trends between faces are barely tested. No measured case had a halogen, a precursor or a large ligand, or was on Mo or a compound.", "That check is of clean faces. Among spectators only two values were checked, water's binding among O on Ru and CO's barrier to burning among O on Rh (with 0.44 of a layer, against the measured 0.5), and the mean absolute error was 0.18 eV (20% of the mean size) in rev-vdW-DF2, 0.33 (37%) in r²SCAN+rVV10, 0.18 (21%) in optB88-vdW and 0.27 (30%) in RPBE. These are too few for a pass.", "A lower arrangement may exist. A fragment that is no step's reactant has seldom had such a start.", "Of 161 random states and tops on covered faces, a search twice as long from another seed found one lower by over 0.1 eV for 29 (18%), by 1.12 eV at most, and only a higher one for 25. It found one for 1 of the 2 that had none.", "In 14 random cases with no spin in the narrower cells, VASP's r²SCAN+rVV10 gave the saddles' heights over their two ends within 0.008 eV of this program's on average (1.0% of their mean size), and 0.04 eV at worst."], "search": "The learned potential PET-MAD relaxed 72 starts, and then 32 changes to the lowest. Another learned potential relaxed the lowest again. DFT relaxed 5 of the proposed structures.", "reaction": "(CH3)2NNH2(g) → (CH3)2NNH2*", "its_energy_eV": {"covered": {"rev-vdW-DF2": -1.1, "r²SCAN+rVV10": -1.24, "optB88-vdW": -1.2, "RPBE": 0.33, "range": "1.57 eV, 162% of their mean size (0.14 eV without RPBE)", "signs": "differ, but only by RPBE's"}, "clean": {"rev-vdW-DF2": -1.78, "r²SCAN+rVV10": -1.97, "optB88-vdW": -1.8, "RPBE": -0.61}}, "rise_from_the_clean_face_eV": {"rev-vdW-DF2": 0.68, "r²SCAN+rVV10": 0.74, "optB88-vdW": 0.6, "RPBE": 0.95, "range": "0.35 eV, 47% of their mean size (0.14 eV without RPBE)", "signs": "agree"}, "in_rev-vdW-DF2": {"bonded": "N to 1 Mo (×2)", "bonded_on_the_clean_face": "N to 1 Mo (×2)", "bonds_to_the_slab_Å": {"N5–Mo(s)": [2.51], "N10–Mo(s)": [2.25]}, "own_bonds_Å": {"C1–N5": 1.48, "N5–C6": 1.48, "N5–N10": 1.48}, "bader_charge_e": 0.07, "bader_charges_e": {"C1": 0.27, "N5": -0.68, "C6": 0.27, "N10": -0.75}, "work_function_eV": {"the_layer_alone": 4.43, "with_it": 3.76}, "wavenumbers_cm-1": "98 125 132 169 197 278 305 357 423 430 512 534 780 915 974 1067 1076 1092 1163 1190 1290 1363 1389 1415 1418 1437 1444 1545 2829 2901 2906 3012 3049 3054 3213 3327", "to_the_nearest_spectators_Å": ["H7–Br(l) 2.69", "H12–Br(l) 2.75", "H2–Br(l) 2.97"], "structure_Å": "C1 0.00 0.00 3.33; H2 0.07 1.01 2.91; H3 -1.06 -0.25 3.48; H4 0.54 -0.05 4.29; N5 0.57 -0.96 2.36; C6 0.55 -2.32 2.95; H7 -0.49 -2.64 3.06; H8 1.06 -2.32 3.93; H9 1.09 -3.02 2.28; N10 1.99 -0.62 2.12; H11 2.13 0.36 2.41; H12 2.60 -1.21 2.70; Mo(s) -0.34 -0.76 0.03; Mo(s) 2.36 -0.76 -0.09; Br(l) -2.94 -1.82 2.29; Br(l) 4.53 -3.12 2.23; Br(l) 1.57 3.43 2.08"}, "run_times": ["a search for a fragment's layers with the learned potential PET-MAD (78 atoms): 1,186 s on 16 vCPUs (AMD EPYC).", "anneals by molecular dynamics, and relaxations with a learned potential, and not DFT (70 atoms): 137 s on one shared H100.", "relaxations with a learned potential, and not DFT, 2 runs (70 to 82 atoms): 1 to 2 s each on one shared H100.", "rev-vdW-DF2 relaxation of a slab in our DFT code, 9 runs (70 to 82 atoms): 35 to 236 s each on 16 vCPUs (AMD EPYC, Intel Xeon).", "rev-vdW-DF2 single point on a slab in our DFT code, with a search for lower electronic states, 4 runs (70 to 82 atoms): 18 to 619 s each on 16 vCPUs (AMD EPYC, Intel Xeon).", "a search for a fragment's poses with the learned potential PET-MAD (76 atoms): 251 s on 16 vCPUs (AMD EPYC).", "a search for a fragment's poses among spectators with the learned potential PET-MAD (82 atoms): 302 s on 16 vCPUs (AMD EPYC).", "r²SCAN+rVV10 single point on a slab in our DFT code, with a search for lower electronic states, 2 runs (70 to 82 atoms): 139 to 541 s each on 16 vCPUs (AMD EPYC, Intel Xeon).", "optB88-vdW single point on a slab in our DFT code, with a search for lower electronic states, 2 runs (70 to 82 atoms): 65 s each on 16 vCPUs (AMD EPYC, Intel Xeon).", "RPBE single point on a slab in our DFT code, with a search for lower electronic states, 2 runs (70 to 82 atoms): 48 to 103 s each on 16 vCPUs (Intel Xeon).", "rev-vdW-DF2 force constants of an adsorbate by finite differences in our DFT code, 2 runs (82 atoms): 742 to 1,795 s each on 16 vCPUs (Intel Xeon)."]}